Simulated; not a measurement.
{"formula": "ZnSnSbP", "space_group": "Cc", "property": "surface energy and band edges", "of": {"face": "(0 1 0)", "termination": "Zn, with P at 0.12 Å beneath it as cut"}, "method": {"name": "r²SCAN+rVV10 on a slab, with HSE06 for the band edges that are marked so", "program": "dft", "known_error": "In our tests on ten faces, ionisation energies were on average 0.4 eV off in HSE06 and 0.8 in r²SCAN, and up to 1.1 and 1.7 too low (MgO), and seven faces' affinities 0.3 and 0.4 eV off on average, and up to 0.9 and 1.2; the surface energy is untested."}, "notes": ["The band edges are the crystal's own, and leave out the face's states in the gap.", "The cut breaks 4.0 Sn–Sb (2.79 Å) and 4.0 Zn–P (2.36 Å) bonds per nm², for the two new faces together.", "The slab is bare and stoichiometric. A learned potential (PET-OMat) chose its cut and starting positions, from which r²SCAN+rVV10 relaxed it, with its middle held. A reconstruction may have been missed.", "The values leave out spin–orbit coupling.", "The remaining notes are on the crystal's structure and ground state.", "Without spin–orbit coupling, a narrow gap in r²SCAN+rVV10 of a compound of Sb, Te, Hg or Tl can be too wide as well as too narrow."], "values": {"surface_energy_J_per_m2": 0.81, "ionisation_energy_eV": 4.89, "electron_affinity_eV": 4.3, "ionisation_energy_hse06_eV": 5.02, "electron_affinity_hse06_eV": 4.09, "gap_at_face_eV": 0.29, "empty_surface_states_below_conduction_bottom_eV": 0.31, "tensile_surface_stress_averaged_over_directions_N_per_m": 0.4, "outer_atoms_move_out_from_slab_middle_A": {"Zn": -0.62}}, "structure": {"cell": {"a": 8.429, "b": 8.431, "c": 7.268, "beta": 125.34}, "sites": [["Zn", "4a", 0, 0.1494, 0], ["Sn", "4a", 0.0378, 0.3886, 0.5008], ["Sb", "4a", 0.1316, 0.1097, 0.7513], ["P", "4a", 0.1564, 0.3652, 0.2499]], "relaxed_in": "r²SCAN+rVV10", "starting_structure": "a calculated one from the Open Quantum Materials Database", "slab": {"atoms": 40, "thickness_A": 21.1, "surface_cell": {"a": 7.27, "b": 7.28, "gamma": 109.2}}}, "ground_state": {"method": "r²SCAN+rVV10", "program": "dft", "energy_above_hull_meV_per_atom": 24, "magnetic_order": "none"}, "notes_on_the_results": {"notes": ["Another cut of this face gives 0.75 J/m²."]}, "run_times": {"this_property": ["The learned potential PET-OMat, first guess at the structure, which DFT may not use (8 atoms): 9 s on 4 vCPUs (Intel Xeon).", "The learned potential PET-OMat, screening and relaxations of candidate slabs, 5 runs (at most 128 atoms): from 41 s (1 face) to 5.3 min (14 faces) on 16 vCPUs (AMD EPYC), summing to 9.4 min.", "r²SCAN+rVV10 single point, 20 runs: from 23 s (24 atoms, 12 k-points, cell with vacuum) to 5.5 min (64 atoms, 50 k-points, cell with vacuum) on 16 vCPUs, summing to 33 min.", "r²SCAN+rVV10 single point, 15 runs: from 18 s (8 atoms, 140 k-points) to 4.0 min (48 atoms, 15 k-points, cell with vacuum) on 4 vCPUs, summing to 18 min.", "r²SCAN+rVV10 single point, 5 runs (cell with vacuum): from 4 s (48 atoms, 12 k-points) to 12 s (64 atoms, 50 k-points) on one H100 GPU, summing to 33 s.", "r²SCAN+rVV10 relaxation in a fixed cell (24 atoms, 16 k-points, cell with vacuum, 6 steps): 3.1 min on 4 vCPUs (Intel Xeon 6975P-C).", "r²SCAN+rVV10 relaxation in a fixed cell, 7 runs (cell with vacuum): from 19 s (24 atoms, 16 k-points, 5 steps) to 98 s (64 atoms, 8 k-points, 6 steps) on 16 vCPUs, summing to 7.2 min.", "r²SCAN+rVV10 relaxation in a fixed cell, 3 runs (8 k-points, cell with vacuum): from 6 s (48 atoms, 6 steps) to 7 s (64 atoms, 7 steps) on one H100 GPU, summing to 20 s.", "HSE06 single point with band energies (8 atoms, 75 k-points, bands at 4 k-points): 28 s on 16 vCPUs (AMD EPYC).", "r²SCAN+rVV10 single point with band energies, 2 runs (8 atoms, bands at 1 k-point): 12 s (75 k-points) and 14 s (100 k-points) on 4 vCPUs (Intel Xeon).", "r²SCAN+rVV10 single point with band energies, 4 runs (cell with vacuum): from 76 s (40 atoms, 16 k-points, bands at 20 k-points) to 4.9 min (64 atoms, 15 k-points, bands at 22 k-points) on 16 vCPUs (Intel Xeon), summing to 11 min.", "HSE06 single point, 5 runs (cell with vacuum): from 98 s (24 atoms, 12 k-points) to 5.2 min (48 atoms, 6 k-points) on 16 vCPUs (Intel Xeon), summing to 16 min.", "Together these used 22 vCPU-hours and 52 s of an H100.", "These runs were for 8 cuts of its faces together."]}}